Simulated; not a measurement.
{"fragment": "AlH2(N(CH3)3)", "formula": "AlC3H11N", "face": "Co(0001)", "about": "Part of a network of reactions for the thermal atomic layer deposition of Co on itself. The slab was cut from the crystal at rev-vdW-DF2's lattice (a = 2.478, c = 4.003 Å), and is 6.0 Å thick, with its lowest 50% of atoms held. It's a magnet in rev-vdW-DF2, with up to 1.7 μB on an atom, and the learned potentials that proposed its structures take no spin. In rev-vdW-DF2's tests of this slab with Cl, CO and an adatom, a finer k-mesh than the energies' moved an energy of adsorption by up to 0.02 eV (1.2%), a wider cell (where the site was the same) by 0.01 eV (0.7%), and more held layers by 0.02 eV (0.9%), where the percentages are of those energies' mean size. r²SCAN+rVV10 makes the clean slab a stronger magnet than rev-vdW-DF2 does (1.80 μB an atom against 1.67), and can stand apart on it: counted from CH₄ and H₂, it puts a C atom 0.67 eV higher, against at most 0.13 on the pure metals without spin.", "method": "Plane-wave PAW DFT. rev-vdW-DF2 made the structures and vibrations, from starts that learned potentials proposed, and r²SCAN+rVV10, optB88-vdW and RPBE are single points on those structures. optB88-vdW is close kin to rev-vdW-DF2, so their agreement shows little, and RPBE has no dispersion, so it binds large fragments too weakly. A star marks what is adsorbed. Each fragment is alone in its cell on a clean face, where a film that grows is crowded and rough. Energies are electronic, with no zero-point energy unless they say so. The slab is Co64, with its lowest 32 atoms held, in a cell of 0.85 nm² by 25 Å, with a dipole correction. Its k-mesh is 2×2 shifted for structures and 3×3 shifted for energies, which are extrapolated from a Gaussian smearing of 0.2 eV. Each energy had a search for lower electronic states. rev-vdW-DF2's also tested for a magnet, and the other methods have spin only where it found one. Free molecules and solids were relaxed in rev-vdW-DF2 too, in cells and meshes of their own, and each method has one cutoff for them and the slab. Atoms count as bonded within 1.22 times the sum of their covalent radii plus 0.1 Å, and hollows of different stacking aren't told apart. Wavenumbers are with the slab held still, so by the reduced mass the stretch of a bond to one of its atoms is too low, by up to about half where that atom is much the lighter.", "search": "The learned potential PET-MAD relaxed 112 starts, which were made by docking it at random sites. It then tried 96 changes to the lowest. Another learned potential relaxed 144 more starts. DFT relaxed 5 of the proposed structures.", "known_errors": ["Against 9 binding energies of H, O and small molecules on Ru, Rh and Ir, derived from measurements, the mean absolute error was 0.33 eV (29% of the mean size) in rev-vdW-DF2, 0.49 (43%) in r²SCAN+rVV10, 0.33 (29%) in optB88-vdW and 0.29 (25%) in RPBE. In rev-vdW-DF2, all of them were too strong. RPBE's error is mostly that of NH₃ and two alkanes, which it binds too weakly or not at all. In rev-vdW-DF2, 7 differences between them of over 0.2 eV (0.61 on average) were 25% off, and 100% had the right sign. So rev-vdW-DF2 missed our pass mark (0.2 eV and 25%, with differences under 50% off and 85% right in sign). Trends between faces are barely tested. No measured case had a halogen, a precursor or a large ligand, or was on Mo or a compound.", "In all 26 whole reactions that were checked against tabulated enthalpies (of metal halides, carbonyls and RuO₄), all four methods put the way from the gaseous precursor to the film too far uphill, by a mean 1.6 to 1.9 eV a molecule (47% to 57% of the mean size). Their spread doesn't show this error, and how it's shared among the steps is unknown.", "A random 75 early fragments were searched again, about three times as hard and from another seed. In rev-vdW-DF2 that found a state over 0.1 eV lower (3% of a mean formation energy) in 6 of them, by at most 0.8 eV. The larger ones among them had had about 50 to 65 starts on PET-MAD, where later ones have 112."], "first_starts_that_became_something_else_on_PET-MAD": {"AlH(N(CH3)3)* + H*": 33, "Al(N(CH3)3)* + 2 H*": 31}, "formation_energy_eV": {"reaction": "Al(solid) + 3 CH4(g) + NH3(g) → AlH2(N(CH3)3)* + 2 H2(g)", "rev-vdW-DF2": 0.11, "r²SCAN+rVV10": 0.37, "optB88-vdW": 0.03, "RPBE": 1.94, "range": "1.91 eV, 312% of their mean size (0.34 eV without RPBE)", "signs": "too near zero to tell"}, "in_rev-vdW-DF2": {"bonded": "Al to 3 Co; H to 1 Co (×2)", "bonds_to_the_slab_Å": {"Al1–Co(s)": [2.3, 2.3, 2.3], "H15–Co(s)": [1.61], "H16–Co(s)": [1.61]}, "own_bonds_Å": {"Al1–N6": 2.0, "C2–N6": 1.49, "N6–C7": 1.49, "N6–C11": 1.49, "Al1–H15": 1.82, "Al1–H16": 1.82}, "bader_charge_e": 0.93, "bader_charges_e": {"Al1": 1.99, "C2": 0.28, "N6": -1.16, "C7": 0.27, "C11": 0.27}, "work_function_eV": {"clean": 5.21, "with_it": 2.57}, "d_band_centre_of_the_bonded_atoms_when_clean_eV": -1.39, "moment_of_the_cell_μB": {"clean": 106.89, "with_it": 105.13}, "largest_move_of_a_slab_atom_Å": 0.12, "wavenumbers_cm-1": "39 53 55 136 150 158 232 254 265 281 284 363 392 399 408 409 542 797 871 881 974 981 1037 1084 1084 1224 1226 1226 1392 1393 1423 1431 1431 1433 1437 1450 1457 1462 1465 2924 2926 2931 3008 3010 3012 3034 3035 3041", "poses_and_their_eV_above_it_on_the_structures_mesh": [["Al to 3 Co; H to 1 Co (×2)", 0.0], ["Al to 3 Co; H to 1 Co (×2)", 0.03]], "structure_Å": "Al1 0.00 0.00 1.73; C2 0.70 0.37 4.49; H3 1.64 -0.14 4.25; H4 0.48 0.25 5.57; H5 0.79 1.43 4.25; N6 -0.40 -0.22 3.68; C7 -0.53 -1.68 3.97; H8 -0.77 -1.83 5.03; H9 0.41 -2.18 3.72; H10 -1.33 -2.10 3.33; C11 -1.69 0.47 3.97; H12 -2.48 0.04 3.34; H13 -1.59 1.54 3.73; H14 -1.95 0.34 5.04; H15 1.67 -0.73 1.65; H16 0.21 1.81 1.65; Co(s) -1.24 -0.72 -0.06; Co(s) 1.41 -0.72 0.06; Co(s) 0.08 1.58 0.06"}, "run_times": ["a search for a fragment's poses with the learned potential PET-MAD (80 atoms): 790 s on 16 vCPUs (AMD EPYC).", "relaxations with a learned potential, and not DFT (80 atoms): 33 s on one shared H100.", "rev-vdW-DF2 relaxation of a slab, 6 runs (64 to 80 atoms): 82 to 560 s each on 16 vCPUs (AMD EPYC, Intel Xeon).", "rev-vdW-DF2 single point on a slab, with a search for lower electronic states, 3 runs (64 to 80 atoms): 125 to 431 s each on 16 vCPUs (AMD EPYC, Intel Xeon).", "r²SCAN+rVV10 single point on a slab, with a search for lower electronic states, 2 runs (64 to 80 atoms): 301 to 341 s each on 16 vCPUs (AMD EPYC).", "optB88-vdW single point on a slab, with a search for lower electronic states, 2 runs (64 to 80 atoms): 136 to 971 s each on 16 vCPUs (AMD EPYC, Intel Xeon).", "RPBE single point on a slab, with a search for lower electronic states, 2 runs (64 to 80 atoms): 103 to 254 s each on 16 vCPUs (AMD EPYC, Intel Xeon).", "rev-vdW-DF2 force constants of an adsorbate by finite differences in the DFT code, 3 runs (80 atoms): 689 to 959 s each on 16 vCPUs (AMD EPYC)."]}